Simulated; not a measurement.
{"formula": "SrEuAu2P2", "space_group": "P-3m1", "property": "magnetic ground state among collinear orders", "method": {"name": "r²SCAN", "program": "dft", "known_error": "On compounds whose moments are Eu's in our tests, it told rightly whether a magnet has a net moment or is an antiferromagnet in 40 of 65, gave a net moment to 25 of the 51 antiferromagnets, and gave moments to all 6 that have no magnetic order. Its competing phases and elements may have used any of our builds. Put on one zero, their energies agreed within 0.13 meV per atom in nine of ten, but about one magnetic run in fifty ended in another state."}, "notes": ["The moments are spins alone, and a site's is that within a sphere whose radius is about 0.4 of its atom's shortest bond.", "The values with spin–orbit coupling rest on a further run, with no atom moved and the spins started along c. All the others leave it out.", "The polarisation is averaged over about 0.1 eV.", "r²SCAN can make the volume of a compound of divalent Eu 5% too small.", "r²SCAN can choose the wrong magnetic order in a metal."], "caution": "Some of these results are doubtful; see the notes after them.", "structure": {"cell": {"a": 4.32, "c": 8.382}, "sites": [["Sr", "1a", 0, 0, 0], ["Eu", "1b", 0, 0, 0.5], ["Au", "2d", "1/3", "2/3", 0.2568], ["P", "2d", "1/3", "2/3", 0.7433]], "relaxed_in": "r²SCAN", "starting_structure": "a calculated one from the Open Quantum Materials Database"}, "values": {"magnetic_order": "ferromagnetic", "kind_of_order_is_decided_in_this_method": false, "net_moment_μB_per_formula_unit": 7.0, "magnetisation_T": 0.6, "site_moments_μB": {"Eu": 6.84}, "spin_polarisation_at_fermi_level_percent": 83, "with_spin_orbit": {"sizes_of_spin_moments_μB": {"Eu": 6.79}, "net_spin_moment_μB_per_formula_unit": 6.96}, "without_it_on_the_same_k_points": {"sizes_of_spin_moments_μB": {"Eu": 6.84}, "net_spin_moment_μB_per_formula_unit": 6.99}, "list_of_orders": [{"order": "parallel spins", "energy_meV_per_magnetic_atom": 0}, {"order": "spins opposed in none of the Eu–Eu pairs at 4.32 Å, none at 7.48 Å and all at 8.38 Å", "energy_meV_per_magnetic_atom": 1.9}, {"order": "spins opposed in 1/3 of the Eu–Eu pairs at 4.32 Å, 2/3 at 7.48 Å and all at 8.38 Å", "energy_meV_per_magnetic_atom": 12.1}, {"order": "spins opposed in 2/3 of the Eu–Eu pairs at 4.32 Å, 2/3 at 7.48 Å and none at 8.38 Å", "energy_meV_per_magnetic_atom": 14.3}]}, "ground_state": {"method": "r²SCAN", "program": "dft", "energy_above_hull_meV_per_atom": 2}, "notes_on_the_results": {"notes": ["By their coarse meshes of k-points, the list's energies can be several meV off.", "The magnetic order is undecided, since the lowest states are too close to rank with confidence. One of them has opposed spins and no net moment, and the values are for another.", "This is the lowest state found from six collinear starts. The list's distances and energies, per Eu, are from rougher runs with fewer k-points, on the structure relaxed from parallel spins. With the full k-points, and relaxed only where that promised a gain, the best other state lies 1.3 meV per Eu higher. The list leaves out further states, from +15.2 up.", "r²SCAN puts europium's filled 4f states too high, which often closes a gap, and then makes its magnetic order and spin polarisation unreliable. In that functional the crystal's electrons nearly fill whole bands, so the real one may well be a semiconductor.", "Spin–orbit coupling takes the ground state's density of states at the Fermi level from 0.13 to 0.24 per eV per atom."]}}